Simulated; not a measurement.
{"formula": "RbNaCN2", "space_group": "P2/c", "property": "spin–orbit splittings at the band edges", "method": {"name": "r²SCAN with spin–orbit coupling", "program": "dft", "known_error": "In our tests on 11 semiconductors with no atom heavier than tellurium, r²SCAN's split-off energies were typically 5% under the measured ones (in Carrier and Wei, arXiv:cond-mat/0403409), while its gaps are usually too narrow, and its spin splittings have had only one test against measurement (Sakano et al., arXiv:1205.3005)."}, "notes": ["The bands, and so the gap, were made self-consistent with spin–orbit coupling, with no atom moved.", "The crystal has an inversion, which with time reversal keeps every level twofold, so no band's spins are split.", "Coordinates of k are in the reciprocal axes of the conventional cell.", "The remaining notes are on the crystal's structure and ground state.", "The gap in r²SCAN is typically 20 to 30% too narrow, by our tests."], "structure": {"cell": {"a": 6.137, "b": 4.114, "c": 7.037, "beta": 103.52}, "sites": [["Rb", "2e", 0, 0.2252, 0.25], ["Na", "2f", 0.5, 0.9558, 0.25], ["C", "2b", 0.5, 0.5, 0], ["N", "4g", 0.3307, 0.331, 0.9896]], "relaxed_in": "r²SCAN", "starting_structure": "a calculated one from the Alexandria database"}, "values": {"r²SCAN_gap_without_the_coupling_eV": 3.47, "r²SCAN_gap_with_the_coupling_eV": 3.47, "valence_top_at": "zone-boundary point k = (0.5, 0.5, 0)", "conduction_bottom_at": "Γ", "valence_spin_splitting_meV": 0, "valence_spin_splitting_coefficient_α_eV_Å": 0, "conduction_spin_splitting_meV": 0, "conduction_spin_splitting_coefficient_α_eV_Å": 0}, "ground_state": {"method": "r²SCAN", "program": "dft", "energy_above_hull_meV_per_atom": 49, "magnetic_order": "none"}, "notes_on_the_results": {"notes": ["Without the coupling, neither edge is a threefold level that lies clear of the other bands, so no split-off energy is given."]}, "run_times": {"this_property": ["r²SCAN+SOC single point with band energies (10 atoms, 54 k-points, with a search for the band edges over many further k-points): 4 s on 16 vCPUs (AMD EPYC)."]}}